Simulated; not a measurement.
{"formula": "Y6Mg23Rh", "space_group": "Fm-3m", "property": "relaxed structure and formation energy", "method": {"name": "r²SCAN", "program": "dft", "known_error": "On alloys and other crystals with few anions or none in our tests, it missed measured formation enthalpies by 0.05 eV per atom and volumes by 1.5% on average. Its competing phases and elements may have used any of our builds. Put on one zero, their energies agreed within 0.13 meV per atom in nine of ten, but about one magnetic run in fifty ended in another state."}, "notes": ["A learned potential took the relaxation's first steps, and DFT finished it. No distortion of lower symmetry was looked for, except any that an order of spins or orbitals brings, so the crystal may be unstable against one.", "The hull is built from a list of measured and predicted phases of these elements, in the same method. Most of those were relaxed by a learned potential and then loosely by DFT, which in a few left the potential's cell as it was.", "In our tests the cohesive energies of 22 transition metals missed by 0.4 eV per atom on average, and a compound carries its elements' errors in proportion.", "The states at the Fermi level are averaged over about 0.1 eV.", "A label such as Mg1 counts that element's sites, in the structure's order.", "The formation energy is relative to hcp Y (ferromagnetic in r²SCAN, unlike the real metal; the moments lower that metal by about 40 meV per Y atom), hcp Mg and fcc Rh.", "Our list of phases has no other structure of this formula, so none was compared."], "values": {"formation_energy_eV_per_atom": -0.143, "energy_above_hull_meV_per_atom": 0, "cohesive_energy_eV_per_atom": 2.46, "band_gap_eV": 0.0, "states_at_fermi_level_per_eV_per_atom": 0.72, "unenhanced_sommerfeld_coefficient_mJ_per_K2_per_mol_of_atoms": 1.69, "density_g_per_cm3": 2.72, "volume_Å3_per_atom": 24.36, "magnetic_order": "none", "dimensions_of_bonding": 3, "is_polar": false, "nearest_neighbours_Å": {"Y–Rh": 2.77, "Mg–Mg": 2.92}, "neighbours": {"Y": "1 Rh at 2.77 Å and 12 Mg (4 at 3.46, 4 at 3.61 and 4 at 3.66 Å)", "Mg1": "8 Mg at 2.98 Å [cube]", "Mg2": "8 Mg (4 at 2.92 and 4 at 3.14 Å) and 4 Y at 3.66 Å [icosahedron]", "Mg3": "10 Mg at 2.98 to 3.44 Å and 3 Y at 3.61 Å", "Mg4": "9 Mg (3 at 2.92, 3 at 3.16 and 3 at 3.23 Å) and 3 Y at 3.46 Å [icosahedron]", "Rh": "6 Y at 2.77 Å [octahedron]"}, "shortest_distances_of_other_pairs_Å": {"Y–Y": 3.91}, "lowest_mixture_of_other_formulas": [{"formula": "Y2Mg7", "space_group": "Cmcm", "share_of_atoms": 0.766, "formation_energy_eV_per_atom": -0.092, "structure_is_by_analogy": true}, {"formula": "YMg5Rh", "space_group": "Cmcm", "share_of_atoms": 0.209, "formation_energy_eV_per_atom": -0.291, "structure_is_by_analogy": true}, {"formula": "Mg44Rh7", "space_group": "F-43m", "share_of_atoms": 0.025, "formation_energy_eV_per_atom": -0.228, "structure_is_from": "the Materials Project"}], "energy_above_that_mixture_meV_per_atom": -6}, "structure": {"cell": {"a": 14.299}, "sites": [["Y", "24e", 0.3065, 0, 0], ["Mg", "4a", 0, 0, 0], ["Mg", "24d", 0, 0.25, 0.25], ["Mg", "32f", 0.1204, 0.1204, 0.1204], ["Mg", "32f", 0.3298, 0.3298, 0.3298], ["Rh", "4b", 0.5, 0.5, 0.5]], "relaxed_in": "r²SCAN", "before_relaxation": {"source": "a guess, made by putting other elements into another crystal's structure, and relaxing or resizing it with learned potentials", "space_group": "Fm-3m", "cell": {"a": 14.293}, "sites": [["Y", "24e", 0.3061, 0, 0], ["Mg", "4a", 0, 0, 0], ["Mg", "24d", 0, 0.25, 0.25], ["Mg", "32f", 0.1195, 0.1195, 0.1195], ["Mg", "32f", 0.3296, 0.3296, 0.3296], ["Rh", "4b", 0.5, 0.5, 0.5]]}}, "notes_on_the_results": {"notes": ["The relaxed crystal is itself among the listed phases, one built by analogy with a form of Ce₆Mg₂₃Si.", "No lower state came from starting with parallel or opposed spins."]}, "run_times": {"relaxation_and_ground_state": ["The learned potential PET-MAD, first guess at the structure, which DFT may not use (30 atoms): 18 s on 4 vCPUs (AMD EPYC).", "r²SCAN single point, 2 runs (30 atoms): 14 s (4×4×4 k-mesh, light settings) and 57 s (16 k-points, spin-polarised) on 4 vCPUs.", "r²SCAN single point, 8 runs: from 8 s (30 atoms, 4×4×4 k-mesh, spin-polarised, light settings) to 59 s (60 atoms, 32 k-points, spin-polarised, light settings) on 16 vCPUs, summing to 4.2 min.", "r²SCAN relaxation (30 atoms, 4×4×4 k-mesh, 4 steps): 9 s on 16 vCPUs (AMD EPYC).", "r²SCAN single point with band energies (30 atoms, 4×4×4 k-mesh, bands at 32 k-points): 17 s on 16 vCPUs (Intel Xeon).", "Together these used 80 vCPU-minutes."]}}